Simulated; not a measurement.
{"formula": "Rb8Au3Br4Cl", "space_group": "R-3m", "property": "Mössbauer parameters", "of": {"nucleus": "197Au"}, "method": {"name": "r²SCAN+rVV10", "program": "dft", "known_error": "Those of linear gold(I) were 11 to 38% too small, and those of square-planar gold(III) up to 1.9 mm/s off, most of all where the measured one is near zero."}, "notes": ["Spin–orbit coupling is left out, which can move the gradients at and beside Au. In our tests it moved some heavy elements' by next to nothing, and Bi's in Bi₂Se₃ by over half.", "The line was fitted to shifts from −1.47 to +2.45 mm/s, so one outside that range may be further off.", "The remaining notes are on the crystal's structure and ground state.", "In our tests on compounds of Rh, Ir, Pd, Pt or Au with oxygen or a halogen, the gap in r²SCAN+rVV10 was typically 30 to 50% narrower than HSE06's, which may itself be too wide."], "structure": {"cell": {"a": 9.618, "c": 23.694}, "sites": [["Rb", "6c", 0, 0, 0.251], ["Rb", "18h", 0.1634, 0.8366, 0.5824], ["Au", "9d", 0.5, 0, 0.5], ["Br", "3a", 0, 0, 0], ["Br", "9e", 0.5, 0, 0], ["Cl", "3b", 0, 0, 0.5]], "relaxed_in": "r²SCAN+rVV10", "starting_structure": "a calculated one from the Alexandria database"}, "values": {"sites": {"Au": {"isomer_shift_mm_per_s": null, "quadrupole_splitting_mm_per_s": -0.08, "Vzz_1e21_V_per_m2": -0.75, "asymmetry": 0.51, "Vzz_axis": "at 53° to its shortest bond (to Rb)"}}}, "ground_state": {"method": "r²SCAN+rVV10", "program": "dft", "energy_above_hull_meV_per_atom": 50, "magnetic_order": "none"}, "notes_on_the_results": {"notes": ["The parameters are for atoms at rest. Velocities are for the γ ray of 77.3 keV. The splitting has the sign of eQVzz, for the ground level's tabulated quadrupole moment Q of +547 mb (Stone, IAEA, INDC(NDS)-0833, 2021).", "At Au the isomer shift comes out as +8.74 mm/s.", "By Löwdin's projections in the DFT code, Au's d orbitals hold 9.96 electrons, and dxy + dx²−y² − (dxz + dyz)/2 − dz² is 0.00, with z along the axis of Vzz. These counts move charge from anions to cations, so they compare only between sites with like neighbours, and to about 0.03 electron. A positive imbalance makes Vzz more positive, but uneven p orbitals, which aren't counted, often outweigh it.", "The isomer shift is against a source in Pt, from the density at the nucleus by a straight line that is fitted to the measured shifts of 12 sites. It misses those by nearly a fifth of their range, so the shift isn't given as a value."]}, "run_times": {"this_property": ["r²SCAN+rVV10 single point with electric field gradients (16 atoms, 4×4×4 k-mesh): 40 s on 4 vCPUs (Intel Xeon).", "r²SCAN+rVV10 single point (16 atoms, 4×4×4 k-mesh): 24 s on 4 vCPUs (AMD EPYC).", "Together these used 4.3 vCPU-minutes."]}}